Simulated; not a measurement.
{"formula": "Sr3Cu2O5", "space_group": "Immm", "property": "lattice thermal conductivity", "of": {"temperature_K": 600}, "method": {"name": "the phonons' Boltzmann equation with three-phonon, four-phonon and isotope scattering but none by spins, and wave-like tunnelling between branches, on forces from r²SCAN", "program": "The DFT code, phono3py 4.13 and FourPhonon 1.3, with our own scripts for the force constants", "known_error": "In our test of r²SCAN near 300 K on 7 crystals with such strongly damped phonons, it was typically a factor of 1.4 from the measured value, and mostly too low. None of those was a metal or a magnet, or held hydrogen."}, "notes": ["The crystal is taken as perfectly ordered, and any mixing of its elements on one kind of site, as in a solid solution, would usually lower the conductivity, and greatly if their masses differ widely.", "The conductivity is a mean over directions, for the perfect lattice as it is at 0 K, whether or not that survives to this temperature.", "The force constants were fitted to the forces in 64 randomly displaced supercells, with Born charges found by perturbation theory with PBEsol+U, on the crystal as relaxed in that, with a U of 7 eV on Cu.", "The strongest bonds set the cubic forces' share, which says little of a loosely held atom.", "The carriers' medians are weighted by the heat that each mode carries, and that of the free path needn't be the product of the other two. These medians follow whichever modes still carry the heat, so more scattering can raise them.", "Branches are counted from the lowest at each wavevector.", "The phonons' mesh has 1,014 wavevectors, and a listed mode's share of the heat is that of all its equivalent wavevectors together. The modes nearest Γ also stand for the longer waves that the mesh misses, so their shares, and those of the lowest frequencies, depend on the mesh.", "Tunnelling between branches is in the conductivity, and is left out of the shares of the heat and of the medians.", "The grains' walls are taken to scatter every phonon. The values by axis within one grain have the bulk crystal's tunnelling.", "An element's sites are numbered in the order in which the structure lists them.", "The heat capacity and the diffusivity too are the vibrations' alone.", "Wavevectors q are in the reciprocal axes of the conventional cell.", "The remaining notes are on the crystal's structure and ground state.", "r²SCAN can choose the wrong magnetic order, or give one to a crystal that really has none."], "caution": "Some of these results are doubtful; see the notes after them.", "values": {"conductivity_W_per_m_K": 3.6, "conductivity_by_axis_W_per_m_K": {"a": 2.9, "b": 4.4, "c": 3.5}, "isotopically_pure_conductivity_W_per_m_K": 3.6, "conductivity_in_100_nm_grains_W_per_m_K": 2.8, "conductivity_by_axis_within_one_100_nm_grain_W_per_m_K": {"a": 2.5, "b": 3.5, "c": 2.5}, "frequency_below_which_heat_is_carried_in_100_nm_grains_cm-1": {"50%": 98, "90%": 280}, "percent_of_heat_by_the_lowest_three_branches_in_100_nm_grains": 53, "lattice_thermal_diffusivity_mm2_per_s": 1.3, "isochoric_heat_capacity_MJ_per_m3_K": 2.85, "heat_carriers": {"median_free_path_nm": 11, "median_speed_km_per_s": 3.2, "median_lifetime_ps": 3.3, "percent_of_heat_capacity_that_carries_half_the_heat": 1.0}, "frequency_below_which_heat_is_carried_cm-1": {"50%": 78, "90%": 240}, "percent_of_heat_by_frequency_cm-1": {"0 to 50": 33, "50 to 100": 30, "100 to 150": 18, "150 to 200": 6, "200 to 250": 5, "250 to 300": 2, "300 to 350": 2, "over 350": 5}, "percent_of_heat_by_branch": {"1": 13, "2": 32, "3": 18, "4": 6, "5": 5, "6": 3, "7 to 30": 23}, "modes_that_carry_the_most_heat": [{"branch": 2, "at": "q = (0, 0, 1/3)", "equivalent_wavevectors": 2, "frequency_cm-1": 22, "speed_km_per_s": 3.9, "lifetime_ps": 160, "percent_of_heat": 6.9}, {"branch": 2, "at": "q = (0, 1/13, 0)", "equivalent_wavevectors": 2, "frequency_cm-1": 26, "speed_km_per_s": 3.9, "lifetime_ps": 100, "percent_of_heat": 5.7}, {"branch": 3, "at": "q = (0, 1/13, 1/3)", "equivalent_wavevectors": 4, "frequency_cm-1": 57, "speed_km_per_s": 6.5, "lifetime_ps": 11, "percent_of_heat": 2.8}, {"branch": 3, "at": "q = (1/13, 0, 0)", "equivalent_wavevectors": 2, "frequency_cm-1": 40, "speed_km_per_s": 5.3, "lifetime_ps": 20, "percent_of_heat": 2.3}, {"branch": 3, "at": "q = (1/13, 1/13, 1/3)", "equivalent_wavevectors": 8, "frequency_cm-1": 65, "speed_km_per_s": 5.7, "lifetime_ps": 5.3, "percent_of_heat": 1.9}, {"branch": 2, "at": "q = (1/13, 1/13, 1/3)", "equivalent_wavevectors": 8, "frequency_cm-1": 40, "speed_km_per_s": 3.5, "lifetime_ps": 13, "percent_of_heat": 1.8}, {"branch": 3, "at": "q = (1/13, 0, 1/3)", "equivalent_wavevectors": 4, "frequency_cm-1": 50, "speed_km_per_s": 5.3, "lifetime_ps": 8.0, "percent_of_heat": 1.4}, {"branch": 3, "at": "q = (0, 0, 1/3)", "equivalent_wavevectors": 2, "frequency_cm-1": 35, "speed_km_per_s": 6.4, "lifetime_ps": 13, "percent_of_heat": 1.4}], "heat_capacity_weighted_anharmonic_linewidth_percent_of_frequency": 5.4, "cubic_forces_at_classical_thermal_displacements_percent_of_harmonic": 23, "four_phonon_percent_of_heat_carrying_phonons_scattering": 9, "tunnelling_percent_of_conductivity": 14}, "structure": {"cell": {"a": 3.483, "b": 3.917, "c": 20.451}, "sites": [["Sr", "2a", 0, 0, 0], ["Sr", "4i", 0, 0, 0.186], ["Cu", "4i", 0, 0, 0.4043], ["O", "2c", 0.5, 0.5, 0], ["O", "4i", 0, 0, 0.3091], ["O", "4j", 0.5, 0, 0.0954]], "relaxed_in": "r²SCAN", "starting_structure": "a calculated one, made by putting other elements into a structure from the Materials Project or the Crystallography Open Database and relaxing it with the learned potential PET-OMat"}, "ground_state": {"method": "r²SCAN", "program": "dft", "energy_above_hull_meV_per_atom": 3, "magnetic_order": "antiferromagnetic"}, "notes_on_the_results": {"notes": ["The forces are those of the antiferromagnetic state that was calculated, at 0 K. Its spins then have less symmetry than the crystal, so the fit averages the force constants over their domains, and misses the harmonic forces by 1.1%. Heat that the spins carry is left out, and so is their scattering of phonons. That scattering would lower the lattice's part, above all where the spins are disordered. In our test at 300 K, MnF₂, MnO and MnTe, and NiO and Fe₂O₃ with a U, came out at 0.7 to 1.4 times their measured conductivities, but Cr₂O₃ at 3.4 times.", "The conductivity would be 9% higher without four-phonon scattering, and 1% lower in the relaxation-time approximation.", "Our own correction for the longest sound waves, which phono3py's mesh samples poorly, gives 10% of the conductivity.", "Tunnelling isn't calculated again for the mean values without four-phonon scattering, with one isotope of each element and in grains, but is held at 0.49 W/(m K).", "By the fitted force constants, the lowest optical mode at Γ is 85 cm⁻¹, moving the atoms mostly along a, with 58% of its kinetic energy on Sr (58% on Sr2), 26% on Cu and 16% on O; and the lowest mode of the waves that double the cell, at the zone-boundary point q = (0, 0, 1), is 43 cm⁻¹, moving the atoms mostly along a, with 52% of its kinetic energy on Sr (35% on Sr1 and 18% on Sr2), 31% on Cu and 17% on O.", "At 600 K its phonons are strongly damped. Heat then also shifts their frequencies, which is left out, and can change the value by a third or more.", "A separate calculation of its harmonic spectrum, by frozen waves, found no imaginary mode at its own wavevectors.", "The remaining notes are on the crystal's structure and ground state.", "Without a U, the gap in r²SCAN of a compound with moments on an open d shell can be several times too narrow."]}, "run_times": {"this_property": ["Drawing of randomly displaced supercells: 2 s on 4 vCPUs (AMD EPYC).", "r²SCAN single point, 68 runs (spin-polarised): from 20 s (60 atoms, 8 k-points) to 1.7 min (100 atoms, 12 k-points) on 16 vCPUs (AMD EPYC), summing to 61 min.", "PBEsol+U single point, 4 runs (20 atoms, spin-polarised): from 7 s (20 k-points, light settings) to 16 s (40 k-points) on 4 vCPUs (AMD EPYC), summing to 45 s.", "PBEsol+U single point, 2 runs (20 atoms, spin-polarised): 18 s (160 k-points) and 28 s (162 k-points) on 16 vCPUs.", "PBEsol+U search for the lowest filling of the orbitals, 2 runs (20 atoms, 10 k-points, spin-polarised, light settings): 4 to 11 s each on 4 vCPUs (AMD EPYC).", "PBEsol+U relaxation (20 atoms, 72 k-points, spin-polarised, 6 steps): 17 s on 16 vCPUs (AMD EPYC).", "PBEsol+U single point with band energies, 3 runs (20 atoms, 162 k-points, spin-polarised): from 20 s (bands at 60 k-points) to 38 s (bands at 149 k-points) on 16 vCPUs (AMD EPYC), summing to 87 s.", "PBEsol+U DFPT permittivity and Born charges with their ground state (20 atoms, 108 k-points, 960-point k-mesh for the field's response in a reduced basis, spin-polarised): 18 min on 32 vCPUs (Intel Xeon).", "phono3py and FourPhonon, phonon Boltzmann transport with three-phonon scattering and randomly sampled four-phonon processes, after a fit of force constants to given forces (10 atoms, 1,014 three-phonon q-points): 6.0 min on 16 vCPUs (Intel Xeon).", "Together these used 28 vCPU-hours."]}}